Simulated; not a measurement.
{"series": "Loss of X from NH2X as a radical, in the gas", "what_changes": "the ligand X", "about": "These values are gathered from the members' own records, and the series may have further members that aren't given here. A pair of members is compared in the methods that have both. The methods disagree on it if two put it in opposite orders, each by more than any stated margin, and it's otherwise too close to tell if one is within that margin. Signs are counted likewise. A percentage is null where the mean size is within the margin. Agreement between methods doesn't show that they're right.", "quantities": [{"quantity": "the reaction's enthalpy at 298 K, in kJ/mol", "methods_and_checks": ["Single points, in Gaussian bases, on PBE0-D3(BJ) structures, with shared vibrational and spin–orbit terms. CCSD(T) is in a triple-zeta basis, with MP2's correction to quadruple zeta. A member may never have been made. The check that follows covers only the members that are marked as within it. On 36 measured main-group bond enthalpies (nearly all to H, halogens or alkyls, and none of them to Ga or In), ωB97M-V is off by a mean of 10 kJ/mol (3.1%), and passes the marks that were set beforehand."], "members": [{"member": "NH3 (X = H)", "ωB97M-V": 448.1, "PBE0-D3(BJ)": 435.4, "r²SCAN-D4": 430.3, "ωB97M(2)": 450.0, "CCSD(T)": 445.8}, {"member": "NH2Cl (X = Cl)", "ωB97M-V": 258.9, "PBE0-D3(BJ)": 254.2, "r²SCAN-D4": 243.4, "ωB97M(2)": 255.5, "CCSD(T)": 246.8}, {"member": "NH2Br (X = Br)", "ωB97M-V": 207.6, "PBE0-D3(BJ)": 211.2, "r²SCAN-D4": 203.3, "ωB97M(2)": 214.9, "CCSD(T)": 208.7}, {"member": "NH2I (X = I)", "ωB97M-V": 173.7, "PBE0-D3(BJ)": 178.1, "r²SCAN-D4": 168.6, "ωB97M(2)": 183.4, "CCSD(T)": 178.7}], "agreement": {"margin": 4.0, "all methods": {"on_each_member's_sign": {"agree": 4, "disagree": 0}, "on_each_pair's_order": {"agree": 6, "disagree": 0}}, "PBE0-D3(BJ) against ωB97M-V": {"on_each_member's_sign": {"agree": 4, "disagree": 0}, "on_each_pair's_order": {"agree": 6, "disagree": 0}, "mean_difference": -2.35, "mean_absolute_difference_as_percent_of_the_mean_size": 2.3, "mean_absolute_difference_in_changes_between_members_as_percent_of_their_mean_size": 6.8}, "r²SCAN-D4 against ωB97M-V": {"on_each_member's_sign": {"agree": 4, "disagree": 0}, "on_each_pair's_order": {"agree": 6, "disagree": 0}, "mean_difference": -10.7, "mean_absolute_difference_as_percent_of_the_mean_size": 3.9, "mean_absolute_difference_in_changes_between_members_as_percent_of_their_mean_size": 5.8}, "ωB97M(2) against ωB97M-V": {"on_each_member's_sign": {"agree": 4, "disagree": 0}, "on_each_pair's_order": {"agree": 6, "disagree": 0}, "mean_difference": 3.88, "mean_absolute_difference_as_percent_of_the_mean_size": 2.0, "mean_absolute_difference_in_changes_between_members_as_percent_of_their_mean_size": 5.1}, "CCSD(T) against ωB97M-V": {"on_each_member's_sign": {"agree": 4, "disagree": 0}, "on_each_pair's_order": {"agree": 6, "disagree": 0}, "mean_difference": -2.07, "mean_absolute_difference_as_percent_of_the_mean_size": 1.9, "mean_absolute_difference_in_changes_between_members_as_percent_of_their_mean_size": 6.3}}}, {"quantity": "the length of the bond that breaks, in Å", "methods_and_checks": ["Relaxed in PBE0-D3(BJ), in the DFT code. On 33 measured gas-phase bond lengths, PBE0-D3(BJ) is off by a mean of 0.009 Å (0.5%), and passes the marks that were set beforehand."], "members": [{"member": "NH3 (X = H)", "PBE0-D3(BJ)": 1.012}, {"member": "NH2Cl (X = Cl)", "PBE0-D3(BJ)": 1.734}, {"member": "NH2Br (X = Br)", "PBE0-D3(BJ)": 1.885}, {"member": "NH2I (X = I)", "PBE0-D3(BJ)": 2.058}]}]}